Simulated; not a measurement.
{"step": "Hf(NH)Cl* → HfNCl* + H*", "face": "HfN(100)", "about": "Part of a network of reactions for the thermal atomic layer deposition of HfN on itself. The slab was cut from the crystal at rev-vdW-DF2's lattice (a = 4.529 Å), and is 6.9 Å thick, with its lowest 50% of atoms held and Hf and N outermost. In rev-vdW-DF2 it had the lowest surface energy of 6 endings with the film's own formula, of 6 low-index faces that aren't polar, each in its smallest cell. In rev-vdW-DF2's tests of this slab with Cl, CO and an adatom, a finer k-mesh than the energies' moved an energy of adsorption by up to 0.02 eV (1.1%), a wider cell (where the site was the same) by 0.01 eV (0.6%), and more held layers by 0.07 eV (3.0%), where the percentages are of those energies' mean size. Its low work function can bring the program's warning of density in the vacuum, but 7.5 Å more vacuum moved the energies of NH₃, NH₂ and Br by at most 0.001 eV (0.1% of their binding). Vibrations are taken on a rigid slab, so by the reduced mass the stretch of a bond to one of its N, other than H's, can be a quarter or more too low.", "method": "Plane-wave PAW DFT in our DFT code. rev-vdW-DF2 made the structures and vibrations, from starts that learned potentials proposed, and r²SCAN+rVV10, optB88-vdW and RPBE are single points on those structures. optB88-vdW is close kin to rev-vdW-DF2, so their agreement shows little, and RPBE has no dispersion, so it binds large fragments too weakly. A star marks what is adsorbed. Each fragment is alone in its cell on a clean face, where a film that grows is crowded and rough. Energies are electronic, with no zero-point energy unless they say so. The slab is Hf40N40, with its lowest 40 atoms held, in a cell of 1.03 nm² by 22.5 Å, with a dipole correction. Its k-mesh is 2×2 shifted for structures and 3×3 for energies, which are extrapolated from a Gaussian smearing of 0.2 eV. Each energy had a search for lower electronic states. rev-vdW-DF2's also tested for a magnet, and the other methods have spin only where it found one. Wavenumbers are with the slab held still, so by the reduced mass the stretch of a bond to one of its atoms is too low, by up to about half where that atom is much the lighter. Reactants and products are each at their lowest found, and apart, from runs that aren't among those timed here. Atoms count as bonded within 1.22 times the sum of their covalent radii plus 0.1 Å, and hollows of different stacking aren't told apart.", "search": "The learned potential PET-MAD began 18 scans and 40 guesses with the bonds half made, and refined the lowest, which it also tried at 24 other places. Another learned potential climbed from 32 copies of the lowest tops. DFT tried 1 of the lowest paths, and a lower one may exist. Moves between sites and conformers are taken to be faster than the step. One calculator jumped between all these structures, which is the likely cause of any warning on its trajectory's energy.", "known_errors": ["Against 15 barriers of small molecules on Ru, Rh, Ir and NiAl, derived from measurements (three are those of functionals that match molecular beams, one of them RPBE), the mean absolute error was 0.41 eV (46% of the mean size) in rev-vdW-DF2, 0.50 (55%) in r²SCAN+rVV10, 0.35 (39%) in optB88-vdW and 0.16 (18%) in RPBE. On average rev-vdW-DF2 put the 7 from the gas 0.56 eV (77%) too low, the 5 splittings on the surface 0.29 eV (31%) too low and the 3 recombinations 0.28 eV (22%) too high. In rev-vdW-DF2, 29 differences between them of over 0.2 eV (0.87 on average) were 58% off, and 86% had the right sign. So rev-vdW-DF2 missed our pass mark (0.2 eV and 25%, with differences under 50% off and 85% right in sign). RPBE met it. Trends between faces are barely tested. No measured case had a halogen, a precursor or a large ligand, or was on Mo or a silicide.", "In all 26 whole reactions that were checked against tabulated enthalpies (of metal halides, carbonyls and RuO₄), all four methods put the way from the gaseous precursor to the film too far uphill, by a mean 1.6 to 1.9 eV a molecule (47% to 57% of the mean size). Their spread doesn't show this error, and how it's shared among the steps is unknown.", "A random 162 steps were searched again on PET-MAD alone, about three times as hard and from another seed. In rev-vdW-DF2 its top was over 0.1 eV lower (about 14% of a typical barrier) in 24, and that much higher in 11. Only 10 of the lower ones were converged saddles that lead to the products, and those were at most 0.5 eV lower.", "As a test of the program alone, VASP made r²SCAN+rVV10 single points on the same structures for 1099 steps of smaller fragments without spin. Its barriers differed from our DFT code's by a mean 0.004 eV (0.6% of their mean size), and by at most 0.03."], "outcome": "The top is a saddle that was converged on DFT's forces, with a negative curvature along its mode. DFT relaxations from its two sides gave the structures before and after it. Those could stop at 0.05 eV/Å, so either may be a shelf and no true minimum.", "top_above_the_reactants_eV": {"rev-vdW-DF2": 1.14, "r²SCAN+rVV10": 1.15, "optB88-vdW": 1.17, "RPBE": 1.16, "range": "0.03 eV, 3% of their mean size (0.03 eV without RPBE)"}, "reaction_energy_eV": {"rev-vdW-DF2": 0.51, "r²SCAN+rVV10": 0.29, "optB88-vdW": 0.36, "RPBE": 0.37, "range": "0.22 eV, 58% of their mean size (0.22 eV without RPBE)", "signs": "agree"}, "rates": {"about": "By transition-state theory, at kT/h over the highest in free energy of the top and the two sides, with no tunnelling, diffusion or count of equivalent paths. Where two fragments meet, a constant is per site, and is to be multiplied by both coverages. The adsorbate's atoms vibrate harmonically on a rigid slab, with imaginary modes and those under 50 cm⁻¹ raised to that, which understates the entropy of what is loosely bound.", "°C": [200, 300, 400], "forward": {"rev-vdW-DF2_zero_point_change_to_the_top_eV": -0.12, "rev-vdW-DF2_prefactor_over_the_top_at_300_°C_per_s": "5.1e+12", "log10_rate_constant_per_s": {"rev-vdW-DF2": [1.8, 3.7, 5.0], "r²SCAN+rVV10": [1.6, 3.6, 5.0], "optB88-vdW": [1.5, 3.5, 4.9], "RPBE": [1.6, 3.5, 4.9], "range": [0.3, 0.2, 0.1], "range_without_RPBE": [0.3, 0.2, 0.1]}}, "backward": {"rev-vdW-DF2_zero_point_change_to_the_top_eV": -0.01, "rev-vdW-DF2_prefactor_over_the_top_at_300_°C_per_s": "5.3e+12", "log10_rate_constant_per_s": {"rev-vdW-DF2": [6.0, 7.2, 8.0], "r²SCAN+rVV10": [3.6, 5.2, 6.3], "optB88-vdW": [4.1, 5.7, 6.7], "RPBE": [4.4, 5.8, 6.9], "range": [2.4, 2.0, 1.7], "range_without_RPBE": [2.4, 2.0, 1.7]}}}, "in_rev-vdW-DF2": {"apart": {"Hf(NH)Cl*": "Hf to 4 Hf and 1 N; Cl to 1 Hf; N to 1 Hf", "HfNCl*": "Hf to 4 Hf and 1 N; Cl to 1 Hf; N to 1 Hf", "H*": "H to 1 Hf"}, "along_the_path": {"before": {"eV_against_the_top_on_the_structures_mesh": -1.14, "parting_N3–H4_Å": 1.02, "bonded": "Hf to 4 Hf and 1 N; Cl to 1 Hf; N to 1 Hf"}, "top": {"eV_against_the_top_on_the_structures_mesh": 0.0, "parting_N3–H4_Å": 1.49, "bonded": "Hf to 4 Hf and 1 N; Cl to 1 Hf; N to 1 Hf"}, "after": {"eV_against_the_top_on_the_structures_mesh": -1.27, "parting_N3–H4_Å": 2.86, "bonded": "Hf to 4 Hf and 1 N; Cl to 1 Hf; N to 1 Hf; H to 1 Hf"}}, "at_the_top": {"bonds_to_the_slab_Å": {"Hf1–N(s)": [2.09], "Hf1–Hf(s)": [3.05, 3.12, 3.18, 3.21], "Cl2–Hf(s)": [2.71], "N3–Hf(s)": [2.07]}, "own_bonds_Å": {"Hf1–Cl2": 2.56, "Hf1–N3": 1.93, "Hf1–H4": 1.9}, "bader_charge_e": -0.8, "bader_charges_e": {"Hf1": 1.46, "Cl2": -0.75, "N3": -1.32, "H4": -0.18}, "work_function_eV": {"clean": 2.87, "with_it": 3.59}, "d_band_centre_of_the_bonded_atoms_when_clean_eV": 1.44, "largest_move_of_a_slab_atom_Å": 0.31, "wavenumbers_cm-1": "1247i 69 73 98 145 159 202 256 518 708 752 1590", "structure_Å": "Hf1 0.00 0.00 2.07; Cl2 1.22 2.18 2.64; N3 -1.03 -1.63 2.16; H4 -1.85 -0.41 1.95; Hf(s) -2.06 1.02 -0.05; Hf(s) -1.01 -2.14 0.15; Hf(s) 1.10 2.08 -0.06; Hf(s) 2.12 -1.08 -0.08; N(s) 0.05 -0.01 -0.02"}}, "run_times": ["a search for a fragment's poses with the learned potential PET-MAD (84 atoms): 436 s on 16 vCPUs (Intel Xeon).", "a search for a step's saddles with the learned potential PET-MAD (84 atoms): 372 s on 16 vCPUs (AMD EPYC).", "rev-vdW-DF2 search for a saddle and its ends in our DFT code, with the learned potential PET-MAD choosing the steps (84 atoms): 765 s on 16 vCPUs (AMD EPYC).", "rev-vdW-DF2 relaxation of a slab in our DFT code (80 atoms): 41 s on 16 vCPUs (AMD EPYC).", "rev-vdW-DF2 single point on a slab in our DFT code, with a search for lower electronic states, 3 runs (80 to 84 atoms): 29 to 457 s each on 16 vCPUs (AMD EPYC).", "r²SCAN+rVV10 single point on a slab in our DFT code, with a search for lower electronic states, 2 runs (80 to 84 atoms): 226 to 399 s each on 16 vCPUs (AMD EPYC, Intel Xeon).", "optB88-vdW single point on a slab in our DFT code, with a search for lower electronic states, 2 runs (80 to 84 atoms): 103 to 164 s each on 16 vCPUs (Intel Xeon).", "RPBE single point on a slab in our DFT code, with a search for lower electronic states, 2 runs (80 to 84 atoms): 51 to 62 s each on 16 vCPUs (AMD EPYC).", "searches for saddles and their ends with a learned potential, and not DFT (84 atoms): 18 s on one shared H100.", "rev-vdW-DF2 force constants of an adsorbate by finite differences in our DFT code (84 atoms): 553 s on 16 vCPUs (Intel Xeon)."]}